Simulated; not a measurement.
{"formula": "TlHgCl3", "space_group": "Pnma", "property": "the band gap as a Kohn–Sham gap plus an explicit derivative discontinuity", "method": {"name": "the GLLB-SC potential, starting from the crystal as relaxed in r²SCAN+rVV10", "program": "GPAW 26.7.0", "run_in": "GLLB-SC", "in_general": "Kuisma and colleagues' potential (2010) models exact exchange, and jumps when an electron is added. It runs self-consistently on the ground state's structure, in any antiferromagnetic order, without spin–orbit coupling. Against measured gaps (Tran and Blaha's list, 2017), at measured cells, ours err by 0.35 eV without bias for 29 common s–p semiconductors. They average 0.8 eV too high for 19 wide-gap insulators, and 0.9 too low for four copper(I) compounds. GPAW gives the levels and the discontinuity, and our own scripts find the band edges. Any check in JDFTx uses pseudopotentials from an atomic solver of our own, since it can't read GPAW's files."}, "structure": {"cell": {"a": 8.911, "b": 4.275, "c": 14.072}, "sites": [["Tl", "4c", 0.0601, 0.25, 0.1704], ["Hg", "4c", 0.3268, 0.25, 0.95], ["Cl", "4c", 0.2201, 0.25, 0.7909], ["Cl", "4c", 0.3441, 0.25, 0.5134], ["Cl", "4c", 0.4594, 0.25, 0.1044]], "relaxed_in": "r²SCAN+rVV10", "starting_structure": "a calculated one from the Materials Project"}, "values": {"band_gap_in_GLLB-SC_in_eV": 3.89, "excess_of_the_least_direct_gap_over_the_band_gap_in_GLLB-SC_in_eV": 0}, "notes_on_the_results": {"notes": ["Band gap in GLLB-SC, by GPAW, on the structure that r²SCAN+rVV10 gave: 3.89 eV, direct, at the zone-boundary point k = (0, 0, 0.5). Here k is in the reciprocal axes of the conventional cell.", "The Kohn–Sham levels lie 2.76 eV apart, and the derivative discontinuity raises the empty ones by 1.12 eV.", "Band gap in r²SCAN+rVV10 itself, by our DFT code in the ground state: 2.76 eV, direct, at the zone-boundary point k = (0, 0, 0.5)."]}, "run_times": {"this_calculation": ["GPAW, GLLB-SC ground state and band-edge search (20 atoms, 16 k-points): 17 min on 16 vCPUs (AMD EPYC)."]}}